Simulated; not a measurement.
{"formula": "Sr3B6O11F2", "space_group": "P2_1", "property": "piezoelectric response", "method": {"name": "r²SCAN, from the Berry phases and stresses of strained cells, the Born charges and the vibrations at Γ, at 0 K", "program": "dft", "known_error": "In our tests of r²SCAN on three crystals like wurtzite, d₃₃ was 2 to 20% from the measured one, and a soft crystal's coefficients, or those whose electrons' and atoms' parts largely cancel, can be much further off."}, "notes": ["The coefficients are the independent ones of one domain, in Voigt's notation, with x along a and y in the plane of a and b. e is for a held strain, and d for a free crystal. Both change sign in the inverted crystal.", "The remaining notes are on the crystal's structure and ground state.", "The gap in r²SCAN is typically 20 to 30% too narrow, by our tests."], "values": {"largest_longitudinal_e_C_per_m2": 0.24, "largest_longitudinal_d_pC_per_N": 2.5, "largest_shear_d_pC_per_N": 5.5, "size_of_hydrostatic_d_pC_per_N": 1.1, "largest_longitudinal_g_mV_m_per_N": 35.3, "largest_thickness_coupling_k2_percent": 0.6, "largest_shear_thickness_coupling_k2_percent": 1.9, "largest_clamped_film_e31f_C_per_m2": 0.29, "largest_harvesting_figure_GPa": 1.2, "e_C_per_m2": {"e14": 0.15, "e16": -0.16, "e21": 0.06, "e22": -0.05, "e23": -0.14, "e25": 0.02, "e34": -0.17, "e36": 0.01}, "d_pC_per_N": {"d14": 2.9, "d16": -4.1, "d21": 1.8, "d22": 0.4, "d23": -3.4, "d25": -0.1, "d34": -2.6, "d36": 1.1}, "elastic_constants_GPa": {"C11": 173, "C12": 43.7, "C13": 82.3, "C22": 219, "C23": 67.5, "C33": 96.7, "C44": 72.7, "C55": 63.5, "C66": 48.8, "C15": 25.4, "C25": 10.9, "C35": 8.3, "C46": 14.4}}, "structure": {"cell": {"a": 6.386, "b": 8.251, "c": 9.391, "beta": 101.55}, "sites": [["Sr", "2a", 0.0192, 0, 0.2369], ["Sr", "2a", 0.4354, 0.6391, 0.4683], ["Sr", "2a", 0.4536, 0.1555, 0.9474], ["B", "2a", 0.0094, 0.3154, 0.4439], ["B", "2a", 0.0698, 0.6382, 0.1436], ["B", "2a", 0.1044, 0.8607, 0.9369], ["B", "2a", 0.1078, 0.0988, 0.6272], ["B", "2a", 0.27, 0.3782, 0.2101], ["B", "2a", 0.3289, 0.8543, 0.7334], ["O", "2a", 0.0135, 0.1935, 0.7277], ["O", "2a", 0.0518, 0.4772, 0.4487], ["O", "2a", 0.0779, 0.0367, 0.9571], ["O", "2a", 0.0881, 0.292, 0.1628], ["O", "2a", 0.136, 0.7843, 0.079], ["O", "2a", 0.1622, 0.2111, 0.5148], ["O", "2a", 0.1809, 0.7518, 0.6281], ["O", "2a", 0.2726, 0.5435, 0.2003], ["O", "2a", 0.2959, 0.8265, 0.8785], ["O", "2a", 0.3075, 0.0237, 0.692], ["O", "2a", 0.4518, 0.295, 0.2727], ["F", "2a", 0.3357, 0.4404, 0.9021], ["F", "2a", 0.3722, 0.9209, 0.3884]], "relaxed_in": "r²SCAN", "starting_structure": "a measured one from the Crystallography Open Database"}, "ground_state": {"method": "r²SCAN", "program": "dft", "energy_above_hull_meV_per_atom": 0, "magnetic_order": "none"}, "notes_on_the_results": {"notes": ["The longitudinal e is largest in size along (x, y, z) = (−0.39, 0.60, 0.69), at −0.24 C/m². Of that, −0.09 comes from the electrons with the atoms held, and −0.15 from the atoms' shifts, to which the vibration at 146 cm⁻¹ (50% Sr, 23% O and 21% F, by kinetic energy) gives −0.10.", "A plate's most nearly longitudinal thickness vibration has a coupling k² of up to 0.6%, with the plate's normal along (x, y, z) = (−0.47, 0.53, 0.71). Along it, the static permittivity with the cell held is 7.9, and the stiffness against stretching is 145 GPa. A shear thickness vibration's k² is up to 1.9%, with the normal along (x, y, z) = (−0.79, 0.00, 0.62). Its motion is along (x, y, z) = (0.00, 1.00, 0.00), with an e of 0.24 C/m² in size and a stiffness at zero field of 43.9 GPa. The static permittivity along that normal is 8.0.", "In a film that its substrate holds in the plane, the transverse coefficient e₃₁,f, which is the charge on its faces for a stretch in the plane, is up to 0.29 C/m² in size, with the film's normal along (x, y, z) = (−0.78, 0.42, 0.47). With that normal, e₃₁,f is +0.29 C/m² for a stretch along (x, y, z) = (0.27, 0.90, −0.35), against −0.01 for one across that. Of the +0.29, −0.07 comes from the electrons with the atoms held, and +0.36 from the atoms' shifts, to which the vibration at 146 cm⁻¹ (50% Sr, 23% O and 21% F, by kinetic energy) gives +0.23. The harvesting figure e₃₁,f²/ε is up to 1.2 GPa, with the normal along (x, y, z) = (−0.78, 0.42, 0.46), where the film's relative permittivity is 8.0.", "In size, the largest longitudinal d is 2.5 pC/N, along (x, y, z) = (−0.33, 0.56, 0.76). The largest voltage coefficient g of a plate with electrodes on its faces, which is d over the free crystal's permittivity, both along its normal, is 35.3 mV m/N, along (x, y, z) = (−0.35, 0.57, 0.74). The largest shear coefficient of any cut is 5.5 pC/N in size, with the field along (x, y, z) = (−0.83, 0.00, 0.56), and the shear in a plane that contains the field. The hydrostatic coefficient, which is the polarisation that an equal pressure on all sides gives, is 1.1 pC/N in size. For a field along the polar axis, in whichever sense gives the larger result, the least of the three principal strain coefficients is −1.8 pC/N."]}, "run_times": {"this_property": ["r²SCAN DFPT Γ-point phonons, permittivity and Born charges with their ground state (44 atoms, 24 k-points, further k-points of its own for the field's response): 3.6 min on 16 vCPUs (AMD EPYC).", "r²SCAN single point with Berry-phase polarisation, 9 runs (44 atoms, 36 k-points): 13 to 24 s each on 16 vCPUs (AMD EPYC), summing to 2.8 min.", "Together these used 1.7 vCPU-hours."]}}